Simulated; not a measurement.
{"formula": "Y8Ir", "space_group": "P-62m", "property": "electric field gradients and quadrupole couplings", "method": {"name": "r²SCAN", "program": "dft", "known_error": "These runs use the DFT code's usual PAW data, as the ground state did."}, "notes": ["The gradients are for atoms at rest. Vzz is the tensor's principal value of largest size. A coupling is the size of eQVzz/h, for the isotope's tabulated quadrupole moment Q (Stone, IAEA, INDC(NDS)-0833, 2021). A site's number counts its element's sites in the structure's order.", "Spin–orbit coupling is left out, which can move the gradients at and beside Ir. In our tests it moved some heavy elements' by next to nothing, and Bi's in Bi₂Se₃ by over half.", "The gradients are those of the magnetic state, whose order, uneven filling of the orbitals or slight distortion can give a site a gradient or an asymmetry that the structure's symmetry forbids. Where it makes a site's atoms differ, the largest is given. An NQR line leaves out the hyperfine field of that order, which would split it."], "caution": "Some of these results are doubtful; see the notes after them.", "structure": {"cell": {"a": 9.183, "c": 3.732}, "sites": [["Y", "2c", "1/3", "2/3", 0], ["Y", "3f", 0.2351, 0, 0], ["Y", "3g", 0.6133, 0, 0.5], ["Ir", "1b", 0, 0, 0.5]], "relaxed_in": "r²SCAN", "starting_structure": "a calculated one from the Open Quantum Materials Database"}, "values": {"sites": {"Y1": {"Vzz_1e21_V_per_m2": -0.45, "asymmetry": 0.0}, "Y2": {"Vzz_1e21_V_per_m2": -3.77, "asymmetry": 0.8}, "Y3": {"Vzz_1e21_V_per_m2": 4.83, "asymmetry": 0.21}, "Ir": {"Vzz_1e21_V_per_m2": 22.5, "asymmetry": 0.0, "Vzz_axis": "along c", "isotope": "191Ir", "quadrupole_coupling_size_MHz": 445, "highest_NQR_line_MHz": 222}}}, "ground_state": {"method": "r²SCAN", "program": "dft", "energy_above_hull_meV_per_atom": 64, "magnetic_order": "ferromagnetic", "kind_of_order_is_decided_in_this_method": false}, "notes_on_the_results": {"notes": ["By Löwdin's projections in the DFT code, Ir's d orbitals hold 8.22 electrons, and dxy + dx²−y² − (dxz + dyz)/2 − dz² is −0.01, with z along the axis of Vzz. These counts move charge from anions to cations, so they compare only between sites with like neighbours, and to about 0.03 electron. A positive imbalance makes Vzz more positive, but uneven p orbitals, which aren't counted, often outweigh it.", "The gradient at Ir is less sure than the known error says.", "At Y1, Y2 and Y3, a coarser mesh of k-points may change the gradient by up to a quarter, or by 0.04 × 10²¹ V/m² where it is small.", "The remaining notes are on the crystal's structure and ground state.", "The magnetic order is undecided, since the lowest states are too close to rank with confidence. DFT often gives a metal weak moments that the real one lacks, so this one's may not be real."]}, "run_times": {"this_property": ["r²SCAN single point with electric field gradients (9 atoms, 1,782 k-points, spin-polarised): 7.5 min on 4 vCPUs (Intel Xeon).", "r²SCAN single point with electric field gradients on a coarser k-mesh as a check (9 atoms, 833 k-points, spin-polarised): 10 min on 4 vCPUs (Intel Xeon).", "r²SCAN single point (9 atoms, 468 k-points, spin-polarised): 42 s on 16 vCPUs (AMD EPYC).", "Together these used 83 vCPU-minutes."]}}